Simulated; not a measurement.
{"material": "amorphous SiO₂/largely crystalline HfO₂ with an oxide layer of 50% Pa and 50% Ti, at 3.6×10¹⁴ cations/cm²", "family": "thinner and thicker dipole layers between amorphous silica and largely crystalline hafnia", "design": {"dopant": "Pa", "codopant": "Ti", "share": 50, "cations": 4}, "added_cations_1e14_per_cm2": {"Pa": 1.81, "Ti": 1.81}, "method": "Learned potentials made this structure. NEP89 quenched the two films, and PET-MAD relaxed them, and then, with every mass set to 25 u, melted the middle of the stack at 5000 K, held it at 3200 K for 4.5 ps, cooled it to 1400 K in 9 ps and then to 100 K, and relaxed it. r²SCAN at 500 eV (PAW, Γ point, dipole correction) then relaxed it for up to 12 steps, towards 0.12 eV/Å. Atoms tagged 0 stayed where the potentials put them, and those tagged 2 moved as one body. The undoped stacks' and crystalline oxides' values were calculated beforehand in the DFT code, with the same PAW files. A threshold shift is the vacuum step of a blank, which is the same stack with a layer of HfO₂, less this stack's. The blank's layer has as many cations as this one. What HSE06 adds to the blank is taken from a blank with eight. No cell was tested for whether bonds still join the silica to the hafnia.", "check_against_measurements": "At this dose the method failed its check. With La, Al and Y, mean shifts from the blank were 0.165 V off, where predicting no shift gives 0.166, though the three came out in the measured order. From the stack with no layer, which wasn't the check's zero, they were 0.05 V off. The measured values were interpolated or scaled from other doses, and the other elements and quantities are unchecked at this one. No measured shift was compared for Pa. Measured with Ti alone, in other stacks: about +0.25 V for 1 nm of its oxide (Maeng et al., Applied Physics Letters 96, 082905, 2010).", "limits": "There is no silicon channel, gate metal or fixed charge, and the layer was put at the interface by hand. The potentials have no explicit long-range electrostatics. PET-MAD's energies favour large dipoles more than r²SCAN's do, so it probably exaggerates differences between layers. The slab's free faces can set its gap. The melt's height is fixed by an assumed volume for each oxide, which the added thickness mostly repeats.", "note": "This is one small glass. Its step scatters from glass to glass by 0.6 to 1.2 V, depending on the layer, so only the mean of many is a prediction. A state's shares are as the DFT code divides it among the atoms, and another division would give other shares.", "zero_of_the_shifts": "The blank only adds HfO₂ to HfO₂, which should shift nothing, yet its vacuum step lies 0.21 ± 0.05 V from that of the stack with no layer, for an unknown cause. So the zero of these shifts is unsure by about that much, and those from the blank were mostly more negative than the measured ones. This layer's mean shift is negative from the blank and positive from the stack with no layer, so the calculation doesn't show which way it moves a threshold.", "threshold_shift_of_all_cells_V": {"mean": -0.113, "standard_error": 0.058, "cells": 128, "mean_from_the_stack_with_no_layer": 0.1}, "r2SCAN": {"vacuum_step_hafnia_less_silica_eV": -1.187, "slab_gap_eV": 3.151, "highest_filled_state_shares": {"O": 0.95, "Si": 0.01, "Hf": 0.03, "Pa": 0.01, "Ti": 0.0}, "lowest_empty_state_shares": {"O": 0.1, "Si": 0.0, "Hf": 0.01, "Pa": 0.88, "Ti": 0.01}, "threshold_shift_V": -0.519, "largest_force_left_eV_per_angstrom": 0.107, "dopants": {"Pa": {"effective_coordination_number": 5.67, "oxygen_bond_angstrom": 2.191, "share_of_its_oxygens_on_Si": 0.18, "share_of_its_oxygens_on_Hf": 0.73}, "Ti": {"effective_coordination_number": 4.03, "oxygen_bond_angstrom": 1.847, "share_of_its_oxygens_on_Si": 0.11, "share_of_its_oxygens_on_Hf": 0.78}}, "Si_O_Si_bridges": 43, "oxygens_on_one_Si": 10, "O_O_bonds": 0}, "structure_from_the_learned_potentials": {"cell_angstrom": [10.5, 10.5, 28.0], "elements": "O O O O O Si Si O Si Si Si Si O O O O O O Si O O O Si O Si Si O Si Si O O O O O O Si O O O O Si O O O O Si Si Si O O O Si Si Si O O O O O O O Si O O O Si O O Si Si O O Hf Hf O Hf Hf O Hf O O O O O Hf O O O O Hf O O Hf Hf Hf Hf Hf O Hf O O Hf Hf O O O O O O O O Hf O O Hf O Hf O O O O O Hf O O Hf O O O O O Hf O O O O Hf O Hf O O O Hf O O O O Pa O Ti Pa O O Ti O O O", "tags": "1110001010101101001111000100110001011100111010110101001111011100011100002121211222111211111221211111222121112222222222212111111221222111211212221111111111111", "positions_angstrom": [[7.463, 0.718, 9.961], [1.657, 7.647, 10.028], [8.564, 6.625, 11.48], [3.056, 2.138, 5.288], [9.836, 2.84, 7.581], [6.588, 8.017, 8.537], [9.31, 5.947, 12.756], [6.633, 6.939, 7.333], [2.781, 8.897, 9.978], [5.746, 5.693, 6.845], [5.946, 3.951, 12.104], [9.728, 3.36, 6.026], [9.421, 9.798, 10.611], [5.785, 0.979, 14.229], [7.892, 8.933, 8.383], [2.299, 10.224, 10.755], [4.562, 0.267, 6.455], [6.863, 2.815, 7.521], [6.961, 6.534, 11.237], [0.584, 0.776, 12.145], [6.558, 2.471, 11.837], [6.549, 7.281, 9.906], [1.737, 2.535, 6.122], [1.404, 1.349, 7.198], [3.181, 6.99, 6.701], [2.021, 6.241, 9.279], [0.522, 5.616, 8.53], [4.098, 9.515, 7.322], [9.734, 10.371, 12.134], [2.092, 7.995, 14.495], [2.936, 9.624, 8.473], [5.341, 8.984, 8.211], [10.031, 4.957, 6.152], [9.527, 9.3, 13.29], [1.696, 6.51, 6.3], [1.545, 1.13, 10.882], [3.973, 8.26, 10.916], [2.733, 4.935, 10.019], [3.284, 7.019, 8.335], [5.412, 4.876, 8.207], [5.872, 9.954, 13.722], [0.566, 1.589, 9.676], [3.438, 2.958, 15.088], [1.871, 3.975, 6.89], [4.293, 3.961, 12.052], [6.883, 3.196, 5.926], [3.539, 3.618, 10.638], [1.053, 6.751, 14.489], [3.531, 8.483, 6.199], [1.839, 5.362, 14.885], [0.426, 2.668, 5.166], [4.492, 7.768, 12.409], [5.512, 3.273, 8.321], [0.095, 1.511, 8.153], [0.312, 6.472, 13.024], [6.576, 4.97, 11.02], [2.546, 2.396, 11.011], [6.236, 4.552, 13.552], [6.562, 4.777, 5.796], [6.511, 10.21, 12.191], [8.645, 1.18, 12.401], [8.555, 10.174, 9.243], [9.449, 0.382, 8.055], [4.343, 6.039, 6.121], [8.344, 2.953, 5.318], [7.187, 1.022, 11.556], [4.858, 3.056, 9.811], [6.061, 7.289, 12.334], [0.892, 5.282, 6.991], [4.426, 1.811, 6.079], [4.299, 2.592, 7.502], [5.72, 2.302, 5.231], [7.385, 1.825, 22.404], [0.467, 1.203, 19.011], [2.132, 0.682, 22.824], [0.473, 5.492, 18.624], [3.884, 1.832, 22.404], [3.788, 7.818, 17.115], [8.855, 3.234, 17.459], [2.129, 5.935, 22.832], [0.382, 3.085, 20.825], [9.132, 8.375, 22.773], [5.246, 4.63, 19.222], [10.29, 1.538, 16.967], [3.832, 3.323, 18.647], [5.637, 0.681, 22.827], [1.988, 2.236, 18.225], [1.838, 7.052, 18.769], [9.034, 1.896, 18.974], [8.232, 0.17, 17.743], [6.651, 9.593, 17.987], [0.38, 5.61, 21.017], [3.88, 7.085, 22.401], [5.49, 1.867, 15.994], [9.133, 9.743, 21.295], [7.128, 5.306, 15.345], [7.757, 6.41, 18.475], [4.588, 1.823, 17.725], [8.828, 8.333, 14.973], [10.359, 7.134, 15.499], [9.13, 5.933, 22.834], [0.381, 1.828, 22.404], [5.634, 9.746, 21.299], [2.214, 4.609, 19.284], [5.632, 5.937, 22.831], [1.766, 10.027, 19.238], [5.839, 7.074, 18.452], [0.166, 4.215, 17.104], [7.385, 0.36, 21.006], [5.632, 3.123, 22.779], [9.133, 3.12, 22.787], [2.131, 9.749, 21.295], [2.129, 8.376, 22.767], [0.381, 8.336, 20.814], [7.383, 7.082, 22.404], [0.381, 0.363, 21.009], [9.132, 4.492, 21.312], [7.392, 3.083, 20.825], [5.628, 8.378, 22.773], [8.978, 9.78, 16.222], [3.883, 8.337, 20.815], [9.136, 4.692, 19.179], [3.882, 6.374, 18.574], [5.708, 3.826, 15.803], [8.509, 3.561, 15.164], [5.76, 8.371, 16.656], [5.44, 6.48, 15.411], [7.387, 8.332, 20.817], [3.881, 5.609, 21.018], [2.106, 0.596, 15.487], [3.886, 0.363, 21.011], [5.632, 4.497, 21.309], [2.134, 3.123, 22.779], [7.362, 1.813, 16.867], [9.694, 7.136, 18.518], [4.655, 9.966, 16.037], [0.38, 7.084, 22.401], [8.337, 6.354, 14.015], [2.747, 9.23, 15.885], [9.131, 0.676, 22.825], [9.634, 9.881, 19.059], [7.384, 5.609, 21.017], [2.129, 4.496, 21.308], [3.884, 3.085, 20.822], [0.331, 2.592, 14.157], [3.6, 4.919, 17.219], [7.667, 7.213, 16.528], [3.976, 5.027, 14.729], [7.573, 4.821, 17.295], [9.212, 2.881, 13.644], [1.501, 2.447, 15.995], [9.284, 4.321, 12.565], [1.104, 9.02, 17.015], [0.66, 8.577, 18.631], [3.753, 6.488, 13.057], [4.508, 9.091, 13.387], [6.786, 8.996, 14.698]]}, "structure_after_r2SCAN": {"cell_angstrom": [10.5, 10.5, 28.0], "elements": "O O O O O Si Si O Si Si Si Si O O O O O O Si O O O Si O Si Si O Si Si O O O O O O Si O O O O Si O O O O Si Si Si O O O Si Si Si O O O O O O O Si O O O Si O O Si Si O O Hf Hf O Hf Hf O Hf O O O O O Hf O O O O Hf O O Hf Hf Hf Hf Hf O Hf O O Hf Hf O O O O O O O O Hf O O Hf O Hf O O O O O Hf O O Hf O O O O O Hf O O O O Hf O Hf O O O Hf O O O O Pa O Ti Pa O O Ti O O O", "tags": "1110001010101101001111000100110001011100111010110101001111011100011100002121211222111211111221211111222121112222222222212111111221222111211212221111111111111", "positions_angstrom": [[7.441, 0.775, 9.899], [1.648, 7.659, 10.022], [8.496, 6.754, 11.439], [3.056, 2.138, 5.288], [9.836, 2.84, 7.581], [6.588, 8.017, 8.537], [9.228, 6.085, 12.719], [6.633, 6.939, 7.333], [2.755, 8.922, 9.973], [5.746, 5.693, 6.845], [5.92, 4.041, 12.078], [9.728, 3.36, 6.026], [9.39, 9.84, 10.593], [5.707, 1.141, 14.15], [7.892, 8.933, 8.383], [2.274, 10.258, 10.731], [4.562, 0.267, 6.455], [6.863, 2.815, 7.521], [6.893, 6.617, 11.242], [0.566, 0.791, 12.137], [6.592, 2.584, 11.803], [6.462, 7.336, 9.912], [1.737, 2.535, 6.122], [1.404, 1.349, 7.198], [3.181, 6.99, 6.701], [2.018, 6.254, 9.274], [0.522, 5.616, 8.53], [4.098, 9.515, 7.322], [9.691, 10.437, 12.105], [1.972, 8.175, 14.373], [2.936, 9.624, 8.473], [5.341, 8.984, 8.211], [10.031, 4.957, 6.152], [9.442, 9.383, 13.263], [1.696, 6.51, 6.3], [1.526, 1.16, 10.884], [3.961, 8.322, 10.893], [2.725, 4.948, 10.011], [3.284, 7.019, 8.335], [5.412, 4.876, 8.207], [5.785, 10.114, 13.647], [0.552, 1.626, 9.676], [3.309, 3.083, 15.107], [1.871, 3.975, 6.89], [4.274, 4.007, 12.042], [6.883, 3.196, 5.926], [3.526, 3.636, 10.634], [0.961, 6.91, 14.42], [3.531, 8.483, 6.199], [1.764, 5.531, 14.837], [0.426, 2.668, 5.166], [4.444, 7.864, 12.396], [5.512, 3.273, 8.321], [0.095, 1.511, 8.153], [0.238, 6.584, 12.964], [6.518, 5.059, 10.983], [2.53, 2.423, 11.031], [6.229, 4.671, 13.502], [6.562, 4.777, 5.796], [6.429, 10.331, 12.122], [8.611, 1.246, 12.322], [8.532, 10.195, 9.226], [9.449, 0.382, 8.055], [4.343, 6.039, 6.121], [8.344, 2.953, 5.318], [7.161, 1.111, 11.484], [4.845, 3.055, 9.81], [6.012, 7.383, 12.345], [0.892, 5.282, 6.991], [4.426, 1.811, 6.079], [4.299, 2.592, 7.502], [5.72, 2.302, 5.231], [7.238, 2.118, 22.263], [0.331, 1.476, 18.883], [1.985, 0.974, 22.682], [0.321, 5.756, 18.49], [3.737, 2.124, 22.262], [3.637, 8.023, 16.945], [8.683, 3.47, 17.377], [1.982, 6.228, 22.69], [0.234, 3.378, 20.684], [8.985, 8.668, 22.632], [5.084, 4.904, 19.089], [10.146, 1.776, 16.869], [3.698, 3.561, 18.532], [5.489, 0.974, 22.686], [1.861, 2.492, 18.05], [1.69, 7.318, 18.65], [8.884, 2.145, 18.874], [8.083, 0.411, 17.639], [6.521, 9.805, 17.871], [0.232, 5.903, 20.876], [3.732, 7.378, 22.26], [5.303, 2.01, 15.93], [8.985, 10.035, 21.153], [7.034, 5.477, 15.277], [7.599, 6.647, 18.383], [4.54, 2.04, 17.734], [8.733, 8.494, 14.964], [10.281, 7.278, 15.451], [8.982, 6.226, 22.693], [0.234, 2.121, 22.263], [5.486, 10.039, 21.157], [2.077, 4.888, 19.132], [5.484, 6.23, 22.689], [1.617, 10.306, 19.09], [5.677, 7.318, 18.323], [0.007, 4.438, 17.004], [7.237, 0.653, 20.865], [5.484, 3.416, 22.637], [8.985, 3.412, 22.645], [1.984, 10.042, 21.154], [1.981, 8.669, 22.626], [0.234, 8.629, 20.673], [7.235, 7.375, 22.262], [0.234, 0.656, 20.867], [8.984, 4.785, 21.17], [7.244, 3.376, 20.684], [5.481, 8.67, 22.632], [8.849, 9.998, 16.141], [3.735, 8.63, 20.674], [8.995, 4.962, 19.057], [3.722, 6.618, 18.442], [5.564, 3.992, 15.706], [8.414, 3.763, 15.127], [5.619, 8.589, 16.546], [5.332, 6.628, 15.342], [7.239, 8.625, 20.676], [3.734, 5.902, 20.877], [1.919, 0.812, 15.423], [3.738, 0.656, 20.87], [5.484, 4.79, 21.168], [1.986, 3.415, 22.637], [7.206, 2.029, 16.751], [9.54, 7.399, 18.411], [4.51, 10.225, 15.966], [0.233, 7.377, 22.259], [8.271, 6.514, 13.975], [2.601, 9.446, 15.747], [8.983, 0.969, 22.683], [9.497, 10.149, 18.939], [7.236, 5.902, 20.876], [1.982, 4.788, 21.166], [3.736, 3.378, 20.68], [0.118, 2.679, 14.012], [3.462, 5.15, 17.071], [7.545, 7.413, 16.446], [3.896, 5.176, 14.725], [7.383, 5.029, 17.236], [8.996, 3.024, 13.575], [1.31, 2.68, 15.856], [9.162, 4.464, 12.517], [0.98, 9.224, 16.882], [0.501, 8.831, 18.506], [3.68, 6.596, 13.031], [4.43, 9.22, 13.338], [6.68, 9.164, 14.639]]}, "run_times": ["melt and quench of 2 cells with the learned potential PET-MAD, 64 runs (157 atoms): 2,881 to 5,072 s each on 4 vCPUs (AMD EPYC, Intel Xeon).", "r²SCAN relaxation, 128 runs (157 atoms): 194 to 1,286 s each on 16 vCPUs (AMD EPYC, Intel Xeon).", "HSE06 single point, 4 runs (157 atoms): 409 to 692 s each on 16 vCPUs (AMD EPYC)."]}